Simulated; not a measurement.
{"formula": "NaGaCl3", "space_group": "P2_1/c", "property": "spin–orbit splittings at the band edges", "method": {"name": "r²SCAN with spin–orbit coupling", "program": "dft", "known_error": "In our tests on 11 semiconductors with no atom heavier than tellurium, r²SCAN's split-off energies were typically 5% under the measured ones (in Carrier and Wei, arXiv:cond-mat/0403409), while its gaps are usually too narrow, and its spin splittings have had only one test against measurement (Sakano et al., arXiv:1205.3005)."}, "notes": ["The bands, and so the gap, were made self-consistent with spin–orbit coupling, with no atom moved.", "The crystal has an inversion, which with time reversal keeps every level twofold, so no band's spins are split.", "Coordinates of k are in the reciprocal axes of the conventional cell.", "The remaining notes are on the crystal's structure and ground state.", "The gap of a halide in r²SCAN+rVV10 is typically 25 to 35% too narrow, by our tests."], "structure": {"cell": {"a": 7.15, "b": 5.932, "c": 13.219, "beta": 111.38}, "sites": [["Na", "4e", 0.1889, 0.061, 0.1613], ["Ga", "4e", 0.3596, 0.5837, 0.4305], ["Cl", "4e", 0.1401, 0.1541, 0.8151], ["Cl", "4e", 0.1522, 0.7673, 0.4945], ["Cl", "4e", 0.4652, 0.6855, 0.8277]], "relaxed_in": "r²SCAN+rVV10", "starting_structure": "a calculated one from the Open Quantum Materials Database"}, "values": {"r²SCAN_gap_without_the_coupling_eV": 4.54, "r²SCAN_gap_with_the_coupling_eV": 4.54, "valence_top_at": "zone-boundary point k = (0.5, 0, 0)", "conduction_bottom_at": "near k = (0.33, 0.17, 0)", "valence_spin_splitting_meV": 0, "valence_spin_splitting_coefficient_α_eV_Å": 0, "conduction_spin_splitting_meV": 0, "conduction_spin_splitting_coefficient_α_eV_Å": 0}, "ground_state": {"method": "r²SCAN+rVV10", "program": "dft", "energy_above_hull_meV_per_atom": 17, "magnetic_order": "none"}, "notes_on_the_results": {"notes": ["Without the coupling, neither edge is a threefold level that lies clear of the other bands, so no split-off energy is given.", "The remaining notes are on the crystal's structure and ground state.", "The crystal lies 17 meV per atom above another structure of this formula, one built by analogy with a form of LiGaBr₃, in space group P2_1/m."]}, "run_times": {"this_property": ["r²SCAN single point (20 atoms, 24 k-points): 9 s on 4 vCPUs (AMD EPYC).", "r²SCAN single point (20 atoms, 90 k-points): 14 s on 16 vCPUs (Intel Xeon).", "r²SCAN single point with band energies, 3 runs (20 atoms, 24 k-points): from 12 s (bands at 15 k-points) to 18 s (bands at 31 k-points) on 16 vCPUs (Intel Xeon), summing to 46 s.", "r²SCAN+SOC single point with band energies (20 atoms, 24 k-points, with a search for the band edges over many further k-points): 29 s on 16 vCPUs (Intel Xeon).", "Together these used 24 vCPU-minutes."]}}